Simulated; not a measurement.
{"formula": "Hf3CoPd2Zn3", "space_group": "P-62m", "property": "relaxed structure and formation energy", "method": {"name": "r²SCAN", "program": "dft", "known_error": "On alloys and other crystals with few anions or none in our tests, it missed measured formation enthalpies by 0.05 eV per atom and volumes by 1.5% on average. Its competing phases and elements may have used any of our builds. Put on one zero, their energies agreed within 0.13 meV per atom in nine of ten, but about one magnetic run in fifty ended in another state."}, "notes": ["A learned potential took the relaxation's first steps, and DFT finished it. No distortion of lower symmetry was looked for, except any that an order of spins or orbitals brings, so the crystal may be unstable against one.", "The values with spin–orbit coupling rest on a further run, with no atom moved. All the others leave it out.", "The hull is built from a list of measured and predicted phases of these elements, in the same method. Most of those were relaxed by a learned potential and then loosely by DFT, which in a few left the potential's cell as it was.", "In our tests the cohesive energies of 22 transition metals missed by 0.4 eV per atom on average, and a compound carries its elements' errors in proportion.", "The states at the Fermi level are averaged over about 0.1 eV.", "Our list of phases has no other structure of this formula, so none was compared.", "r²SCAN puts the magnetic metals Cr, Fe and Co too low in energy beside many of their compounds, so one that has been made can seem unstable, most of all where that element is among its competing phases. In our tests, the formation energies of CoSb, Co₂P, Zr₂Co, HfCo₂, FeGe, FeSi and Cr₃Si lay about 0.1 to 0.2 eV per atom above measured ones, but those of Pt's alloys with Cr or Fe (CrPt₃, FePt, FePt₃ and Fe₃Pt) lay about as far below."], "values": {"formation_energy_eV_per_atom": -0.421, "energy_above_hull_meV_per_atom": 77, "cohesive_energy_eV_per_atom": 4.47, "band_gap_eV": 0.0, "states_at_fermi_level_per_eV_per_atom": 0.3, "unenhanced_sommerfeld_coefficient_mJ_per_K2_per_mol_of_atoms": 0.71, "density_g_per_cm3": 11.34, "volume_Å3_per_atom": 16.32, "magnetic_order": "none", "formation_energy_with_spin_orbit_eV_per_atom": -0.423, "band_gap_with_spin_orbit_eV": 0.0, "states_at_fermi_level_with_spin_orbit_per_eV_per_atom": 0.31, "dimensions_of_bonding": 3, "is_polar": false, "nearest_neighbours_Å": {"Hf–Co": 2.52, "Hf–Pd": 2.71, "Co–Zn": 2.76}, "neighbours": {"Hf": "2 Co at 2.52 Å, 2 Pd at 2.71 Å, 6 Zn (4 at 2.93 and 2 at 3.04 Å) and 4 Hf (2 at 3.18 and 2 at 3.39 Å)", "Co": "6 Hf at 2.52 Å and 3 Zn at 2.76 Å", "Pd": "3 Hf at 2.71 Å, 6 Zn at 2.79 Å and 2 Pd at 3.18 Å", "Zn": "1 Co at 2.76 Å, 4 Pd at 2.79 Å, 6 Hf (4 at 2.93 and 2 at 3.04 Å) and 2 Zn at 3.18 Å"}, "shortest_distances_of_other_pairs_Å": {"Co–Co": 3.18}, "lowest_mixture_of_other_formulas": [{"formula": "HfPd2Zn", "space_group": "Pmmn", "share_of_atoms": 0.444, "formation_energy_eV_per_atom": -0.699, "structure_is_from": "OQMD"}, {"formula": "HfZn2", "space_group": "Fd-3m", "share_of_atoms": 0.333, "formation_energy_eV_per_atom": -0.288, "structure_is_from": "the Materials Project"}, {"formula": "HfCo", "space_group": "Pm-3m", "share_of_atoms": 0.222, "formation_energy_eV_per_atom": -0.412, "structure_is_from": "the Materials Project"}], "energy_above_that_mixture_meV_per_atom": 77}, "structure": {"cell": {"a": 7.308, "c": 3.176}, "sites": [["Hf", "3f", 0.2677, 0, 0], ["Co", "1b", 0, 0, 0.5], ["Pd", "2c", "1/3", "2/3", 0], ["Zn", "3g", 0.6221, 0, 0.5]], "relaxed_in": "r²SCAN", "before_relaxation": {"source": "a calculated one from the Alexandria database", "space_group": "P-62m", "cell": {"a": 7.343, "c": 3.228}, "sites": [["Hf", "3f", 0.2657, 0, 0], ["Co", "1b", 0, 0, 0.5], ["Pd", "2c", "1/3", "2/3", 0], ["Zn", "3g", 0.6211, 0, 0.5]]}}, "notes_on_the_results": {"notes": ["The formation energy is relative to hcp Hf, ferromagnetic fcc Co (lower in r²SCAN than its usual form), fcc Pd (ferromagnetic in r²SCAN, unlike the real metal; the moments lower that metal by about 10 meV per Pd atom) and hcp Zn.", "No lower state came from starting with parallel or opposed spins."]}, "run_times": {"relaxation_and_ground_state": ["The learned potential PET-OMat, first guess at the structure, which DFT may not use (9 atoms): 10 s on 4 vCPUs (AMD EPYC).", "r²SCAN single point, 10 runs: from 16 s (9 atoms, 275 k-points, spin-polarised, light settings) to 1.7 min (18 atoms, 150 k-points, spin-polarised, light settings) on 4 vCPUs, summing to 5.4 min.", "r²SCAN single point, 2 runs (18 atoms, spin-polarised, light settings): 41 s (198 k-points) and 2.0 min (216 k-points) on 16 vCPUs.", "r²SCAN relaxation (9 atoms, 300 k-points, 6 steps): 44 s on 4 vCPUs (Intel Xeon).", "r²SCAN relaxation (9 atoms, 784 k-points, 5 steps): 20 s on 16 vCPUs (AMD EPYC).", "r²SCAN single point with band energies (9 atoms, 432 k-points, bands at 152 k-points): 12 s on 16 vCPUs (AMD EPYC).", "r²SCAN single point with density of states (9 atoms, 144 k-points, 1,152-point k-mesh for the density of states): 32 s on 4 vCPUs (Intel Xeon).", "r²SCAN+SOC single point with density of states (9 atoms, 144 k-points, 1,152-point k-mesh for the density of states): 27 s on 16 vCPUs (AMD EPYC).", "Together these used 86 vCPU-minutes."]}}